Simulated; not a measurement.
{"formula": "Ba2MgMo4O10(SeO3)4", "space_group": "P1", "property": "magnetic ground state among collinear orders", "method": {"name": "r²SCAN+U (U = 2.7 eV on Mo)", "program": "dft", "known_error": "On oxides and halides with a U in our tests, it told rightly whether a magnet has a net moment or is an antiferromagnet in 158 of 184, missed measured ordered moments by 0.3 μB on average, and gave an order to 10 of 11 that really have none. Its competing phases and elements may have used any of our builds. Put on one zero, their energies agreed within 0.13 meV per atom in nine of ten, but about one magnetic run in fifty ended in another state."}, "notes": ["The moments are spins alone, and a site's is that within a sphere whose radius is about 0.4 of its atom's shortest bond. That holds only a third to three quarters of a 4d or 5d ion's spin.", "A label such as Mo1 counts that element's sites, in the structure's order.", "The gap in r²SCAN+U may be too narrow, but a U on Mo or W can also open a gap in a crystal that is really a metal.", "A U can give moments to a compound with one d electron that really has none, as it does the metal SrVO₃, and VO₂, whose ions really pair."], "caution": "Some of these results are doubtful; see the notes after them.", "values": {"magnetic_order": "ferromagnetic", "kind_of_order_is_decided_in_this_method": false, "net_moment_μB_per_formula_unit": 2.0, "magnetisation_T": 0.047, "site_moments_μB": {"Mo1": 0.42, "Mo4": 0.42, "O4": -0.06, "O6": -0.05, "O16": 0.05, "O18": 0.03}}, "structure": {"cell": {"a": 7.584, "b": 8.06, "c": 9.095, "alpha": 115.76, "beta": 91.69, "gamma": 91.23}, "sites": [["Ba", "1a", 0, 0, 0], ["Ba", "1a", 0.4867, 0.5164, 0.0462], ["Mg", "1a", 0.9116, 0.0634, 0.3701], ["Mo", "1a", 0.4595, 0.1164, 0.2662], ["Mo", "1a", 0.4675, 0.8885, 0.8271], ["Mo", "1a", 0.9633, 0.4264, 0.8384], ["Mo", "1a", 0.9726, 0.6508, 0.2564], ["Se", "1a", 0.1254, 0.4026, 0.4725], ["Se", "1a", 0.1357, 0.0264, 0.6439], ["Se", "1a", 0.6091, 0.1462, 0.6259], ["Se", "1a", 0.6147, 0.5708, 0.4628], ["O", "1a", 0, 0.8939, 0.4749], ["O", "1a", 0.157, 0.1884, 0.3122], ["O", "1a", 0.1862, 0.4091, 0.8707], ["O", "1a", 0.187, 0.5922, 0.2245], ["O", "1a", 0.1917, 0.8844, 0.7296], ["O", "1a", 0.3845, 0.8947, 0.2123], ["O", "1a", 0.405, 0.0758, 0.0247], ["O", "1a", 0.4056, 0.6986, 0.8556], ["O", "1a", 0.4563, 0.2043, 0.5155], ["O", "1a", 0.4809, 0.1268, 0.7666], ["O", "1a", 0.4625, 0.4122, 0.3271], ["O", "1a", 0.4806, 0.7496, 0.5688], ["O", "1a", 0.6983, 0.3601, 0.7485], ["O", "1a", 0.6932, 0.8973, 0.8502], ["O", "1a", 0.6995, 0.6499, 0.3311], ["O", "1a", 0.7005, 0.1255, 0.2718], ["O", "1a", 0.8771, 0.4536, 0.0358], ["O", "1a", 0.9175, 0.822, 0.1805], ["O", "1a", 0.9548, 0.6368, 0.8349], ["O", "1a", 0.9649, 0.4761, 0.3882], ["O", "1a", 0.9619, 0.1289, 0.7637], ["O", "1a", 0.9925, 0.3019, 0.5702]], "relaxed_in": "r²SCAN+U (U = 2.7 eV on Mo)", "starting_structure": "a calculated one from the Materials Project"}, "ground_state": {"method": "r²SCAN+U", "program": "dft", "energy_above_hull_meV_per_atom": 77}, "notes_on_the_results": {"notes": ["The lowest orders that were compared lie within 1 meV per magnetic atom of each other, so in this method the crystal would order only below about 10 K, if at all, unless other pairs of spins couple more strongly.", "Another structure of this formula, one from the Materials Project in space group P1 too but with its atoms arranged differently, lies 8 meV per atom below the crystal.", "The magnetic order is undecided, since the lowest states are too close to rank with confidence. One of them has opposed spins and no net moment, and the values are for another.", "This is the lowest state found from 17 collinear starts. With the full k-points, and relaxed only where that promised a gain, the best other state, in which the share of Mo1–Mo4 pairs that are opposed is all at 5.18 Å, all at 5.44 Å and none at 8.85 Å, lies within 0.1 meV per magnetic atom of it. The atoms that count as magnetic here are half of the Mo.", "The electrons with a U may settle in several states, and this is the lowest that a search found in this cell."]}}